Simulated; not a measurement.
{"formula": "Li4SeO5", "space_group": "C2/c", "property": "point defect", "of": {"defect": "F on O's site", "site": ["O", "8f", 0.178, 0.3288, 0.6596]}, "method": {"name": "DD-RSH-CAM supercell at one k-point, with the atoms held where r²SCAN left them after a search in PBEsol, and corrected for its size", "program": "VASP 6.6.1, with our DFT code for the band gap and the permittivities, and pydefect 0.10.1 for the correction", "known_error": "Seventeen donors' levels were 0.19 eV from measured ones on average, but the six deeper than 0.1 eV were 0.4 off and the worst 1.7."}, "notes": ["Only the nearest neighbours are listed, so longer bonds may be left out.", "In our tests on nine oxides of Zn, Cd or main-group metals, DD-RSH-CAM's gap was always wider than the measured one, by 0.7 eV on average. So this gap may be too wide, and levels may lie nearer one edge or both than is given.", "The remaining notes are on the crystal's structure and ground state.", "The gap in r²SCAN is typically 20 to 30% too narrow, by our tests."], "caution": "Some of these results are doubtful; see the notes after them.", "values": {"host_band_gap_eV": 7.5, "stable_charges": [1, 0, -1], "transition_levels": [{"charges": "+1/0", "above_valence_band_eV": 5.37, "below_conduction_band_eV": 2.13}, {"charges": "0/-1", "above_valence_band_eV": 5.69, "below_conduction_band_eV": 1.81}]}, "structure": {"cell": {"a": 8.692, "b": 5.725, "c": 7.797, "beta": 98.22}, "sites": [["Li", "8f", 0.1063, 0.1717, 0.4432], ["Li", "8f", 0.1984, 0.3354, 0.1464], ["Se", "4e", 0, 0.6714, 0.25], ["O", "4e", 0, 0.3711, 0.25], ["O", "8f", 0.0889, 0.1785, 0.9265], ["O", "8f", 0.178, 0.3288, 0.6596]], "relaxed_in": "r²SCAN", "starting_structure": "a calculated one from the Materials Project"}, "ground_state": {"method": "r²SCAN", "program": "our DFT code", "energy_above_hull_meV_per_atom": 0, "magnetic_order": "none"}, "notes_on_the_results": {"notes": ["Charges from +1 to −1 were calculated, in a supercell of 80 atoms whose images lie 9.7 Å apart. There, at one mean-value k-point, away from Γ, VASP relaxed 13 defect structures with PBEsol, and then, with r²SCAN, the best at each charge that the defect held. A relaxation stops, often at its first step in the second functional, once it is predicted to gain under 4 meV more in the first or 8 meV in the second, and that gain is counted. One that runs out of steps may have up to 50 meV left. The size correction (after Kumagai and Oba) uses a static permittivity of 5.8 to 12.8 by axis. Of three sites it is on the one that is lowest at a charge of +1, by 0.89 and 1.04 eV in PBEsol. Its other charges were started only there, and on another site its levels may differ.", "VASP then ran DD-RSH-CAM on three of the defect's structures and on the perfect cell, with the atoms held. Those are the states that were stable in r²SCAN or might become so, and the hybrid hasn't tested any other charge. The valence-band top is the perfect cell's highest level, moved by r²SCAN's step from its k-point to the true top, and the gap of 7.5 eV is DD-RSH-CAM's by our DFT code. DD-RSH-CAM's share of exact exchange falls from 100% at short range to 35% at long range, which is the inverse of the crystal's electronic permittivity, and is half way between at 0.3 Å.", "As the Fermi level rises through the gap, the defect's charge goes from +1 to 0, then −1. (+1/0) lies 5.37 eV above the valence-band top and 2.13 eV below the conduction-band bottom. (0/−1) lies 5.69 eV above the valence-band top and 1.81 eV below the conduction-band bottom.", "Counting from the valence-band top, the study from r²SCAN's energies, in HSE06's gap of 4.8 eV, has (+1/0) at 2.98 eV; (0/−1) at 3.55 eV. That puts (+1/0) 1.83 eV and (0/−1) 1.26 eV below HSE06's conduction-band bottom.", "At a charge of +1, it has 4 Li at 1.88 to 1.94 Å, where O had 1 Se at 1.79 Å and 4 Li at 1.93 to 2.14 Å (of which 1 Se is now 2.43 Å away), and lies 0.3 Å off the site. At a charge of 0, with one unpaired electron and 80% of the atoms' spin on three O, it has 4 Li at 1.84 to 1.96 Å, where O had 1 Se at 1.79 Å and 4 Li at 1.93 to 2.14 Å (of which 1 Se is now 2.42 Å away), and lies 0.4 Å off the site. At a charge of −1, it has 4 Li at 1.79 to 1.99 Å, where O had 1 Se at 1.79 Å and 4 Li at 1.93 to 2.14 Å (of which 1 Se is now 2.47 Å away), and lies 0.5 Å off the site.", "At a charge of −1, DD-RSH-CAM leaves a force of 1.4 eV/Å, net of any in the perfect cell, on an atom, so that state might gain up to some tenths of an eV by relaxing.", "The remaining notes are on the crystal's structure and ground state.", "Learned potentials relaxed some other structures of this formula and put them higher, and DFT didn't calculate them, so one may still be lower."]}, "run_times": {"this_property": ["Our DFT code, r²SCAN DFPT permittivity and Born charges with their ground state (20 atoms, 48 k-points, further k-points of its own for the field's response): 12 s on 16 vCPUs (AMD EPYC).", "Our DFT code, RPA@r²SCAN dielectric matrix at one q-point with its ground state (20 atoms, 3 k-points, 801 empty bands, 150 eV screening cutoff): 12 s on 16 vCPUs (Intel Xeon).", "Our DFT code, DD-RSH-CAM single point (20 atoms, 30 k-points): 72 s on 16 vCPUs (Intel Xeon).", "Our DFT code, DD-RSH-CAM's screened stand-in single point with band energies (20 atoms, 30 k-points, bands at 2 k-points): 71 s on 16 vCPUs (Intel Xeon).", "Our DFT code, r²SCAN single point (20 atoms, 48 k-points): 14 s on 4 vCPUs (Intel Xeon Platinum 8175M).", "Our DFT code, HSE06 single point with band energies (20 atoms, 30 k-points, bands at 2 k-points): 23 s on 16 vCPUs (AMD EPYC).", "Our DFT code, r²SCAN single point with band energies (20 atoms, 108 k-points, bands at 4 k-points): 7 s on 4 vCPUs (AMD EPYC).", "Our DFT code, r²SCAN DFPT Γ-point phonons, permittivity and Born charges with their ground state (20 atoms, 48 k-points, further k-points of its own for the field's response): 25 s on 16 vCPUs (AMD EPYC).", "pydefect, finite-size charge corrections, 14 runs: 2 to 3 s each on 4 vCPUs (AMD EPYC), summing to 35 s.", "Its runs, timed or not, include those on the perfect crystal, and the semilocal search for the defect's structures."]}}